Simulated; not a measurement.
{"formula": "SrAl12O19", "space_group": "P6_3mc", "property": "relaxed structure and formation energy", "method": {"name": "r²SCAN", "program": "dft", "known_error": "On oxides and halides in our tests, it missed measured formation enthalpies by 0.07 eV per atom and volumes by 1% on average. Its competing phases and elements may have used any of our builds. Put on one zero, their energies agreed within 0.13 meV per atom in nine of ten, but about one magnetic run in fifty ended in another state."}, "notes": ["A learned potential took the relaxation's first steps, and DFT finished it. No distortion of lower symmetry was looked for, except any that an order of spins or orbitals brings, so the crystal may be unstable against one.", "The hull is built from a list of measured and predicted phases of these elements, in the same method. Most of those were relaxed by a learned potential and then loosely by DFT, which in a few left the potential's cell as it was.", "A label such as Al1 counts that element's sites, in the structure's order.", "The formation energy is relative to fcc Sr (ferromagnetic in r²SCAN, unlike the real metal; the moments lower that metal by about 8 meV per Sr atom), fcc Al and O₂ molecules.", "The relaxed crystal is itself among the listed phases, one from the Materials Project.", "The gap in r²SCAN is typically 20 to 30% too narrow, by our tests."], "values": {"formation_energy_eV_per_atom": -3.321, "energy_above_hull_meV_per_atom": 0, "cohesive_energy_eV_per_atom": 6.41, "band_gap_eV": 5.55, "gap_is_direct": true, "least_direct_gap_eV": 5.55, "density_g_per_cm3": 4.02, "volume_Å3_per_atom": 9.24, "magnetic_order": "none", "dimensions_of_bonding": 3, "is_polar": true, "nearest_neighbours_Å": {"Al–O": 1.76, "Sr–O": 2.71}, "neighbours": {"Sr": "12 O (3 at 2.71 and 9 at 2.79 Å) [SrO₁₂ anticuboctahedron]", "Al1": "5 O (3 at 1.76, 1 at 1.97 and 1 at 2.52 Å) [distorted AlO₅ trigonal bipyramid]", "Al2": "6 O (3 at 1.87 and 3 at 1.89 Å) [AlO₆ octahedron, angles 86 to 93°]", "Al3 and Al6": "4 O at 1.79 to 1.82 Å [AlO₄ tetrahedron, angles 106 to 112°]", "Al4, Al5, Al7 and Al8": "6 O at 1.81 to 2.01 Å [AlO₆ octahedron, uneven bonds, angles 80 to 100°]", "O1, O5 and O6": "4 Al at 1.79 to 2.01 Å", "O2": "4 Al (3 at 1.82 and 1 at 2.52 Å)", "O3 and O4": "4 Al at 1.81 to 2.00 Å", "O7": "3 Al (1 at 1.76, 1 at 1.95 and 1 at 1.98 Å) and 2 Sr at 2.79 Å", "O8 and O9": "3 Al at 1.81 to 1.88 Å and 1 Sr at 2.71 to 2.79 Å"}, "shortest_distances_of_other_pairs_Å": {"Al–Al": 2.62, "Sr–Al": 3.23}, "lowest_mixture_of_other_formulas": [{"formula": "Al2O3", "space_group": "R-3c", "share_of_atoms": 0.664, "formation_energy_eV_per_atom": -3.308, "structure_is_from": "the Materials Project"}, {"formula": "Sr4Al14O25", "space_group": "Pmma", "share_of_atoms": 0.336, "formation_energy_eV_per_atom": -3.331, "structure_is_from": "the Materials Project"}], "energy_above_that_mixture_meV_per_atom": -5}, "measured": ["Measured on SrAl12O19 (magnetoplumbite, P63/mmc): band gap 7.6 eV (approximate)."], "structure": {"cell": {"a": 5.567, "c": 22.023}, "sites": [["Sr", "2b", "1/3", "2/3", 0.0002], ["Al", "2a", 0, 0, 0.0132], ["Al", "2a", 0, 0, 0.2527], ["Al", "2b", "1/3", "2/3", 0.2807], ["Al", "2b", "1/3", "2/3", 0.4433], ["Al", "2b", "1/3", "2/3", 0.5621], ["Al", "2b", "1/3", "2/3", 0.7245], ["Al", "6c", 0.1676, 0.8324, 0.8612], ["Al", "6c", 0.1693, 0.8307, 0.1445], ["O", "2a", 0, 0, 0.1027], ["O", "2a", 0, 0, 0.3989], ["O", "2b", "1/3", "2/3", 0.1981], ["O", "2b", "1/3", "2/3", 0.8068], ["O", "6c", 0.1546, 0.8454, 0.7001], ["O", "6c", 0.1555, 0.8445, 0.3035], ["O", "6c", 0.1809, 0.8191, 0.5036], ["O", "6c", 0.4976, 0.5024, 0.1047], ["O", "6c", 0.4979, 0.5021, 0.9007]], "relaxed_in": "r²SCAN", "before_relaxation": {"source": "a calculated one from the Alexandria database", "space_group": "P6_3mc", "cell": {"a": 5.621, "c": 22.25}, "sites": [["Sr", "2b", "1/3", "2/3", 0], ["Al", "2a", 0, 0, 0.0135], ["Al", "2a", 0, 0, 0.2527], ["Al", "2b", "1/3", "2/3", 0.2805], ["Al", "2b", "1/3", "2/3", 0.4429], ["Al", "2b", "1/3", "2/3", 0.5625], ["Al", "2b", "1/3", "2/3", 0.7246], ["Al", "6c", 0.1677, 0.8323, 0.8612], ["Al", "6c", 0.1695, 0.8305, 0.1445], ["O", "2a", 0, 0, 0.1027], ["O", "2a", 0, 0, 0.3987], ["O", "2b", "1/3", "2/3", 0.198], ["O", "2b", "1/3", "2/3", 0.8068], ["O", "6c", 0.1546, 0.8454, 0.7001], ["O", "6c", 0.1557, 0.8443, 0.3034], ["O", "6c", 0.181, 0.819, 0.5037], ["O", "6c", 0.4974, 0.5026, 0.1046], ["O", "6c", 0.4977, 0.5023, 0.9008]]}}, "notes_on_the_results": {"notes": ["Through its 12 O, Sr shares faces with 6 Al, edges with 9 Al, and corners with 6 Sr. Through its 4 to 6 O, each Al shares faces with 0 to 3 Sr and 0 to 1 Al, edges with 0 to 3 Sr and 0 to 6 Al, and corners with 6 to 12 Al (Al–O–Al 117 to 145°).", "Another structure of this formula, one from the Materials Project in space group P6_3/mmc, is level with the crystal, and has nearly the same volume.", "No moments survive from a start with parallel spins.", "The band gap is direct, at Γ."]}, "run_times": {"relaxation_and_ground_state": ["The learned potential PET-MAD, first guess at the structure, which DFT may not use (64 atoms): 21 s on 4 vCPUs (AMD EPYC).", "r²SCAN single point, 2 runs (64 atoms): 20 s (16 k-points, spin-polarised) and 28 s (98 k-points) on 16 vCPUs (AMD EPYC).", "r²SCAN relaxation (64 atoms, 16 k-points, 6 steps): 15 s on 16 vCPUs (AMD EPYC).", "r²SCAN single point with band energies, 2 runs (64 atoms, 16 k-points): 10 s (bands at 3 k-points) and 27 s (bands at 24 k-points) on 16 vCPUs (AMD EPYC).", "Together these used 28 vCPU-minutes."]}}